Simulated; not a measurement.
{"series": "Wet etching by water, with 3 further water molecules: Si(OSiH₃)–OSiH₃, with OH or F on the centre", "what_changes": "the number of F groups on the centre", "about": "These values are gathered from the members' own records, and the series may have further members that aren't given here. A pair of members is compared in the methods that have both. The methods disagree on it if two put it in opposite orders, each by more than any stated margin, and it's otherwise too close to tell if one is within that margin. Signs are counted likewise. A percentage is null where the mean size is within the margin. Agreement between methods doesn't show that they're right.", "quantities": [{"quantity": "the free-energy barrier at 25 °C, in kJ/mol, as the largest rise from the separate reactants, their complex or an intermediate", "methods_and_checks": ["Each cluster is a free molecule, whose name gives the bond that breaks after a dash, or as atoms 1 and 2 of its SMILES, and one step's rate isn't a film's etch rate. The functionals' values are def2-TZVPD single points by PySCF 2.15.1, in SMD water unless another continuum is named, on B3LYP-D4's structures, which a learned potential proposed, and with B3LYP-D4's vibrations. Any CCSD(T) is Psi4 1.11's DLPNO, with MP2's correction to the basis limit and ωB97M-V's solvation. The separate reactants are the cluster alone, and the etchant with its waters, each at 1 mol/L but for water, which is pure. Every method's barrier is along the path whose top is the lowest found by ωB97M-V, though it may start from a minimum beside that path, and every method's highest free energy is on that same path, which needn't be the lowest by the other methods. These calculations missed their check against measurements. ωB97M-V's barriers are 13 kJ/mol (17%) off on average for molecules in water, and order 49 of 53 clearly different pairs rightly, but its differences are about as far off as the measured ones are large. Against films' etch rates it's 27 kJ/mol (30%) off for Si, Ge and their compounds, and 44 (54%) too low for metals' oxides. It orders only 24 of 35 clear pairs of films rightly, and wrongly makes nitride faster than silica in dilute HF, and Ge slower than Si in H₂O₂."], "members": [{"member": "Si(OSiH₃)(OH)₂–OSiH₃", "note": "Associative.", "ωB97M-V": 90.3, "PBE0-D3(BJ)": 86.1, "r²SCAN-D4": 77.9, "LC-ωPBE-D3(BJ)": 89.9, "CCSD(T)": 99.4, "ωB97M-V in C-PCM": 96.2}, {"member": "Si(OSiH₃)(OH)F–OSiH₃", "note": "Associative.", "ωB97M-V": 58.2, "PBE0-D3(BJ)": 55.7, "r²SCAN-D4": 49.3, "LC-ωPBE-D3(BJ)": 56.0, "ωB97M-V in C-PCM": 69.3}, {"member": "Si(OSiH₃)F₂–OSiH₃", "note": "Associative.", "ωB97M-V": 43.2, "PBE0-D3(BJ)": 48.3, "r²SCAN-D4": 41.7, "CCSD(T)": 56.7, "ωB97M-V in C-PCM": 48.6}]}, {"quantity": "the path's highest free energy above the separate reactants at 25 °C, in kJ/mol", "methods_and_checks": ["Each cluster is a free molecule, whose name gives the bond that breaks after a dash, or as atoms 1 and 2 of its SMILES, and one step's rate isn't a film's etch rate. The functionals' values are def2-TZVPD single points by PySCF 2.15.1, in SMD water unless another continuum is named, on B3LYP-D4's structures, which a learned potential proposed, and with B3LYP-D4's vibrations. Any CCSD(T) is Psi4 1.11's DLPNO, with MP2's correction to the basis limit and ωB97M-V's solvation. The separate reactants are the cluster alone, and the etchant with its waters, each at 1 mol/L but for water, which is pure. Every method's barrier is along the path whose top is the lowest found by ωB97M-V, though it may start from a minimum beside that path, and every method's highest free energy is on that same path, which needn't be the lowest by the other methods. These calculations missed their check against measurements. ωB97M-V's barriers are 13 kJ/mol (17%) off on average for molecules in water, and order 49 of 53 clearly different pairs rightly, but its differences are about as far off as the measured ones are large. Against films' etch rates it's 27 kJ/mol (30%) off for Si, Ge and their compounds, and 44 (54%) too low for metals' oxides. It orders only 24 of 35 clear pairs of films rightly, and wrongly makes nitride faster than silica in dilute HF, and Ge slower than Si in H₂O₂."], "members": [{"member": "Si(OSiH₃)(OH)₂–OSiH₃", "ωB97M-V": 90.3, "PBE0-D3(BJ)": 86.1, "r²SCAN-D4": 77.9, "LC-ωPBE-D3(BJ)": 89.9, "CCSD(T)": 99.4, "ωB97M-V in C-PCM": 96.2}, {"member": "Si(OSiH₃)(OH)F–OSiH₃", "ωB97M-V": 58.2, "PBE0-D3(BJ)": 55.7, "r²SCAN-D4": 49.3, "LC-ωPBE-D3(BJ)": 56.0, "ωB97M-V in C-PCM": 69.3}, {"member": "Si(OSiH₃)F₂–OSiH₃", "ωB97M-V": 43.2, "PBE0-D3(BJ)": 48.3, "r²SCAN-D4": 41.7, "CCSD(T)": 56.7, "ωB97M-V in C-PCM": 48.6}]}, {"quantity": "the free energy of the whole reaction with the neutral reagent, between separate molecules with no explicit water at 25 °C, in kJ/mol", "methods_and_checks": ["Each cluster is a free molecule, whose name gives the bond that breaks after a dash, or as atoms 1 and 2 of its SMILES, and one step's rate isn't a film's etch rate. The functionals' values are def2-TZVPD single points by PySCF 2.15.1, in SMD water unless another continuum is named, on B3LYP-D4's structures, which a learned potential proposed, and with B3LYP-D4's vibrations. Any CCSD(T) is Psi4 1.11's DLPNO, with MP2's correction to the basis limit and ωB97M-V's solvation. The separate reactants are the cluster alone, and the etchant with its waters, each at 1 mol/L but for water, which is pure.", "Against eight measured equilibria, ωB97M-V's net reactions are 28 kJ/mol (109%) too favourable for the four in which HF replaces a borate's OH, and 6 (47%) off on average for the rest."], "members": [{"member": "Si(OSiH₃)(OH)₂–OSiH₃", "ωB97M-V": 6.2, "PBE0-D3(BJ)": 7.0, "r²SCAN-D4": 5.2, "LC-ωPBE-D3(BJ)": 8.9, "CCSD(T)": 8.4, "ωB97M-V in C-PCM": 6.6}, {"member": "Si(OSiH₃)(OH)F–OSiH₃", "ωB97M-V": 4.1, "PBE0-D3(BJ)": 5.2, "r²SCAN-D4": 3.2, "LC-ωPBE-D3(BJ)": 7.0, "CCSD(T)": 6.6, "ωB97M-V in C-PCM": 4.3}, {"member": "Si(OSiH₃)F₂–OSiH₃", "ωB97M-V": 6.5, "PBE0-D3(BJ)": 7.6, "r²SCAN-D4": 5.5, "LC-ωPBE-D3(BJ)": 9.4, "CCSD(T)": 9.1, "ωB97M-V in C-PCM": 7.0}], "agreement": {"margin": 4.0, "all methods": {"on_each_member's_sign": {"agree": 2, "disagree": 0, "too_close_to_tell": 1}, "on_each_pair's_order": {"agree": 0, "disagree": 0, "too_close_to_tell": 3}}, "PBE0-D3(BJ) against ωB97M-V": {"on_each_member's_sign": {"agree": 3, "disagree": 0}, "on_each_pair's_order": {"agree": 0, "disagree": 0, "too_close_to_tell": 3}, "mean_difference": 1.0, "mean_absolute_difference_as_percent_of_the_mean_size": 17.9, "mean_absolute_difference_in_changes_between_members_as_percent_of_their_mean_size": null}, "r²SCAN-D4 against ωB97M-V": {"on_each_member's_sign": {"agree": 2, "disagree": 0, "too_close_to_tell": 1}, "on_each_pair's_order": {"agree": 0, "disagree": 0, "too_close_to_tell": 3}, "mean_difference": -0.967, "mean_absolute_difference_as_percent_of_the_mean_size": 17.3, "mean_absolute_difference_in_changes_between_members_as_percent_of_their_mean_size": null}, "LC-ωPBE-D3(BJ) against ωB97M-V": {"on_each_member's_sign": {"agree": 3, "disagree": 0}, "on_each_pair's_order": {"agree": 0, "disagree": 0, "too_close_to_tell": 3}, "mean_difference": 2.83, "mean_absolute_difference_as_percent_of_the_mean_size": 50.6, "mean_absolute_difference_in_changes_between_members_as_percent_of_their_mean_size": null}, "CCSD(T) against ωB97M-V": {"on_each_member's_sign": {"agree": 3, "disagree": 0}, "on_each_pair's_order": {"agree": 0, "disagree": 0, "too_close_to_tell": 3}, "mean_difference": 2.43, "mean_absolute_difference_as_percent_of_the_mean_size": 43.5, "mean_absolute_difference_in_changes_between_members_as_percent_of_their_mean_size": null}, "ωB97M-V in C-PCM against ωB97M-V": {"on_each_member's_sign": {"agree": 3, "disagree": 0}, "on_each_pair's_order": {"agree": 0, "disagree": 0, "too_close_to_tell": 3}, "mean_difference": 0.367, "mean_absolute_difference_as_percent_of_the_mean_size": 6.5, "mean_absolute_difference_in_changes_between_members_as_percent_of_their_mean_size": null}}}]}